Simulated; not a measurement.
{"formula": "C6H8O4Zn", "space_group": "P2/c", "property": "electric field gradients and quadrupole couplings", "method": {"name": "r²SCAN+rVV10", "program": "dft", "known_error": "In our tests on 74 crystals, 83 quadrupole couplings of various elements lay typically 10% from the measured ones, and within 25% four times in five, though small ones can be far off."}, "notes": ["The gradients are for atoms at rest. Vzz is the tensor's principal value of largest size. A coupling is the size of eQVzz/h, for the isotope's tabulated quadrupole moment Q (Stone, IAEA, INDC(NDS)-0833, 2021). A site's number counts its element's sites in the structure's order.", "Our tests had no ²H. Where water or a CH₃, NH₃ or NH₄ group turns, a measured coupling is an average, and can be far smaller.", "The remaining notes are on the crystal's structure and ground state.", "The gap in r²SCAN+rVV10 is typically 20 to 30% too narrow, by our tests."], "caution": "Some of these results are doubtful; see the notes after them.", "structure": {"cell": {"a": 15.873, "b": 4.741, "c": 9.132, "beta": 90.78}, "sites": [["Zn", "4g", 0.244, 0.0382, 0.2095], ["H", "4g", -0.0035, 0.2788, 0.8778], ["H", "4g", 0.0645, 0.2648, 0.0297], ["H", "4g", 0.0626, 0.248, 0.3083], ["H", "4g", 0.1321, 0.2802, 0.4546], ["H", "4g", 0.362, 0.4492, 0.0946], ["H", "4g", 0.4228, 0.1464, 0.1185], ["H", "4g", 0.4421, 0.4231, 0.3704], ["H", "4g", 0.5011, 0.2667, 0.8842], ["C", "4g", 0.0309, 0.4112, 0.9564], ["C", "4g", 0.0943, 0.4056, 0.3773], ["C", "4g", 0.1552, 0.4369, 0.7828], ["C", "4g", 0.3357, 0.1256, 0.9429], ["C", "4g", 0.3979, 0.2899, 0.0344], ["C", "4g", 0.4686, 0.426, 0.9493], ["O", "4g", 0.1443, 0.1751, 0.7639], ["O", "4g", 0.2167, 0.4371, 0.2245], ["O", "4g", 0.2722, 0.0116, 0.0019], ["O", "4g", 0.3468, 0.1037, 0.8066]], "relaxed_in": "r²SCAN+rVV10", "starting_structure": "a measured one from the Crystallography Open Database"}, "values": {"sites": {"Zn": {"Vzz_1e21_V_per_m2": 2.56, "asymmetry": 0.39, "Vzz_axis": "at 58° to its shortest bond (to O)", "isotope": "67Zn", "quadrupole_coupling_size_MHz": 7.56, "highest_NQR_line_MHz": 2.21}, "H1": {"Vzz_1e21_V_per_m2": 2.71, "asymmetry": 0.02, "isotope": "2H", "quadrupole_coupling_size_MHz": 0.187, "highest_NQR_line_MHz": 0.141}, "H2": {"Vzz_1e21_V_per_m2": 2.71, "asymmetry": 0.03, "isotope": "2H", "quadrupole_coupling_size_MHz": 0.187, "highest_NQR_line_MHz": 0.142}, "H3": {"Vzz_1e21_V_per_m2": 2.72, "asymmetry": 0.06, "isotope": "2H", "quadrupole_coupling_size_MHz": 0.188, "highest_NQR_line_MHz": 0.144}, "H4": {"Vzz_1e21_V_per_m2": 2.68, "asymmetry": 0.05, "isotope": "2H", "quadrupole_coupling_size_MHz": 0.185, "highest_NQR_line_MHz": 0.141}, "H5": {"Vzz_1e21_V_per_m2": 2.62, "asymmetry": 0.05, "isotope": "2H", "quadrupole_coupling_size_MHz": 0.181, "highest_NQR_line_MHz": 0.138}, "H6": {"Vzz_1e21_V_per_m2": 2.68, "asymmetry": 0.04, "isotope": "2H", "quadrupole_coupling_size_MHz": 0.185, "highest_NQR_line_MHz": 0.141}, "H7": {"Vzz_1e21_V_per_m2": 2.71, "asymmetry": 0.03, "isotope": "2H", "quadrupole_coupling_size_MHz": 0.187, "highest_NQR_line_MHz": 0.142}, "H8": {"Vzz_1e21_V_per_m2": 2.74, "asymmetry": 0.02, "isotope": "2H", "quadrupole_coupling_size_MHz": 0.189, "highest_NQR_line_MHz": 0.143}, "C1": {"Vzz_1e21_V_per_m2": -0.62, "asymmetry": 0.8}, "C2": {"Vzz_1e21_V_per_m2": 0.84, "asymmetry": 0.2}, "C3": {"Vzz_1e21_V_per_m2": 4.24, "asymmetry": 0.54}, "C4": {"Vzz_1e21_V_per_m2": 4.22, "asymmetry": 0.52}, "C5": {"Vzz_1e21_V_per_m2": 0.81, "asymmetry": 0.2}, "C6": {"Vzz_1e21_V_per_m2": 0.57, "asymmetry": 0.93}, "O1": {"Vzz_1e21_V_per_m2": -11.2, "asymmetry": 0.81, "isotope": "17O", "quadrupole_coupling_size_MHz": 6.93, "highest_NQR_line_MHz": 1.89}, "O2": {"Vzz_1e21_V_per_m2": -10.9, "asymmetry": 1.0, "isotope": "17O", "quadrupole_coupling_size_MHz": 6.77, "highest_NQR_line_MHz": 1.79}, "O3": {"Vzz_1e21_V_per_m2": 10.6, "asymmetry": 0.9, "isotope": "17O", "quadrupole_coupling_size_MHz": 6.57, "highest_NQR_line_MHz": 1.77}, "O4": {"Vzz_1e21_V_per_m2": -10.2, "asymmetry": 0.88, "isotope": "17O", "quadrupole_coupling_size_MHz": 6.33, "highest_NQR_line_MHz": 1.71}}}, "ground_state": {"method": "r²SCAN+rVV10", "program": "dft", "energy_above_hull_meV_per_atom": 94, "magnetic_order": "none"}, "notes_on_the_results": {"notes": ["Where the asymmetry is near 1, Vzz's sign and axis say little."]}, "run_times": {"this_property": ["r²SCAN+rVV10 single point with electric field gradients (76 atoms, 60 k-points): 24 s on 16 vCPUs (AMD EPYC)."]}}